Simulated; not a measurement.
{"formula": "Rh2O3", "space_group": "R-3c", "property": "the gap and the moments in HISS, a hybrid with two range separations", "method": {"name": "a middle-range hybrid, starting from the crystal as relaxed in r²SCAN", "program": "dft", "run_in": "HISS", "in_general": "HISS has exact exchange only at middle range (Lucero et al., 2012). Spin–orbit coupling and zero-point motion are left out. Allowing for those, in our tests it usually beat HSE06 in main-group semiconductors above 1.5 eV (tetrahedral ones mostly within 0.3), copper and silver halides, and wide-gap ionic crystals, though there it stays too narrow. Narrower gaps were too wide, and transition-metal oxides' by up to 3 eV. The DFT code gives the levels and the moments, and our own scripts find the band edges among them.", "caveats": ["The authors of HISS fitted its three parameters partly to the band gaps of a small set of solids, and this crystal may have been among them."]}, "notes": ["The DFT code calculated the crystal as relaxed in r²SCAN, with no atom moved, in HISS, which has exact exchange only at middle range, on PBE: at most 36%, where two electrons are 0.8 Å apart, and none where they meet or are far apart."], "structure": {"cell": {"a": 5.139, "c": 13.879}, "sites": [["Rh", "12c", 0, 0, 0.151], ["O", "18e", 0.2998, 0, 0.25]], "relaxed_in": "r²SCAN", "starting_structure": "a calculated one from the Materials Project"}, "values": {"band_gap_by_HISS_in_eV": 3.73, "excess_of_the_least_direct_gap_over_the_band_gap_by_HISS_in_eV": 0.13}, "notes_on_the_results": {"notes": ["Band gap (HISS): 3.73 eV, indirect, from Γ to a point near k = (0, 0.43, 0.75). The least direct gap is 3.87 eV, at a point near k = (0, 0.22, 0.27). r²SCAN's own gap is 0.98 eV, from Γ to the zone-boundary point k = (0, 0.5, 1), and its least direct gap is 1.20 eV. Here k is in the reciprocal axes of the conventional cell."]}, "run_times": {"this_calculation": ["HISS single point with band energies (10 atoms, 196 k-points, bands at 2 k-points): 31 s on 16 vCPUs (AMD EPYC)."]}}